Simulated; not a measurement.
{"formula": "YCoO3", "space_group": "Pnma", "property": "point defect", "of": {"defect": "Co vacancy"}, "method": {"name": "HSE06 supercell at one k-point, with the atoms held where r²SCAN left them after a search in PBEsol, and corrected for its size", "program": "VASP 6.6.1, with our DFT code for the band gap and the permittivities, and pydefect 0.10.1 for the correction", "known_error": "This sort of defect wasn't checked systematically, but donors' levels deeper than 0.1 eV were 0.3 eV from measured ones on average, and anion vacancies' 0.5 eV; it binds localised holes less deeply than our study in r²SCAN, by up to 2 eV in the widest gaps."}, "notes": ["Charges from +1 to −3 were calculated, in a supercell of 80 atoms whose images lie 10.3 Å apart. There, at one mean-value k-point, away from Γ, VASP relaxed 32 defect structures with PBEsol, and then, with r²SCAN, the best at each charge that the defect held. A relaxation stops, often at its first step in the second functional, once it is predicted to gain under 4 meV more in the first or 8 meV in the second, and that gain is counted. One that runs out of steps may have up to 50 meV left. The size correction (after Kumagai and Oba) uses a static permittivity of 16.7 to 17.5 by axis.", "At a charge of −1 or above, the vacancy's holes can bond the anions around it in many ways. So further starting structures brought those anions together, or moved one towards the empty site. The most promising new structures, if any, were also relaxed in r²SCAN, and count where it finds them clearly lower. A still lower one isn't ruled out.", "Only the nearest neighbours are listed, so longer bonds may be left out. The host's Co may turn high-spin beside a defect, which wasn't sought, so lower states may have been missed.", "HSE06 may make the gap of a non-magnetic compound of Co far too wide, as it does pyrite's by over 1 eV, so levels may lie nearer one edge or both than is given.", "The remaining notes are on the crystal's structure and ground state.", "A real form can lie above another if it is made at high pressure or temperature. DFT can also misrank two forms, as r²SCAN puts rutile above anatase, and hcp Co above bcc."], "caution": "Some of these results are doubtful; see the notes after them.", "values": {"host_band_gap_eV": 3.17, "stable_charges": null, "transition_levels": [{"charges": "0/-1", "above_valence_band_eV": null, "below_conduction_band_eV": null}, {"charges": "-1/-2", "above_valence_band_eV": 0.39, "below_conduction_band_eV": 2.77}, {"charges": "-2/-3", "above_valence_band_eV": 1.11, "below_conduction_band_eV": 2.06}]}, "structure": {"cell": {"a": 5.413, "b": 7.358, "c": 5.131}, "sites": [["Y", "4c", 0.0697, 0.25, 0.4816], ["Co", "4a", 0, 0, 0], ["O", "4c", 0.4739, 0.25, 0.5968], ["O", "8d", 0.2, 0.5488, 0.6945]], "relaxed_in": "r²SCAN", "starting_structure": "a calculated one from the Materials Project"}, "ground_state": {"method": "r²SCAN", "program": "our DFT code", "energy_above_hull_meV_per_atom": 14, "magnetic_order": "none"}, "notes_on_the_results": {"notes": ["VASP then ran HSE06 on three of the defect's structures and on the perfect cell, with the atoms held. Those are the states that were stable in r²SCAN or might become so, and the hybrid hasn't tested any other charge. The valence-band top is the perfect cell's highest level, moved by r²SCAN's step from its k-point to the true top, and the gap of 3.2 eV is HSE06's by our DFT code.", "The study in r²SCAN has these doubts. At a charge of 0 no state was found that holds the hole tightly, but it may well trap itself on Co, so that charge's energy and levels aren't settled. Whether the perfect crystal traps a hole as deeply isn't known. The hybrid ran only on its structures, so a level beside a charge of 0 isn't settled here either.", "As the Fermi level rises through the gap, the defect's charge seems to go from 0 to −1, then −2, then −3. (0/−1) isn't settled: at a charge of 0, its hole might trap itself in so polar a crystal, and no distortion that would trap it was calculated. (−1/−2) lies 0.39 eV above the valence-band top and 2.77 eV below the conduction-band bottom. (−2/−3) lies 1.11 eV above the valence-band top and 2.06 eV below the conduction-band bottom. It isn't known whether the defect can turn positive.", "Counting from the valence-band top, the study from r²SCAN's energies, in the same gap, has (0/−1) not settled; (−1/−2) unsettled at 0.65 eV; (−2/−3) at 0.86 eV. That study's energy at a charge of −2 isn't plain r²SCAN's, whose self-interaction tends to spread a carrier. The trapped hole's energy is taken from its orbital, as calculated in the same structure without that carrier. Not all of that study's levels are settled.", "At a charge of −3, its 6 nearest O (at first 1.91 to 1.94 Å away) move about 0.1 Å outwards. At a charge of −2, with one unpaired electron and 91% of the atoms' spin on one Co, its 6 nearest O (at first 1.91 to 1.94 Å away) move about 0.1 Å outwards. At a charge of −1, one O atom nearby moves 1.0 Å, and then has 1 O at 1.49 Å.", "At a charge of −1, HSE06 leaves a force of 0.9 eV/Å, net of any in the perfect cell, on an atom, so that state might gain up to some tenths of an eV by relaxing. With self-interaction taken out, the study in r²SCAN traps a hole 0.86 eV from the valence-band top, at a charge of −2. Methods can differ by half an eV or more on such a carrier, even on one structure.", "The remaining notes are on the crystal's structure and ground state.", "The crystal lies 14 meV per atom above another structure of this formula, one from our own calculations in space group P2_1/m.", "At its size, the gap in r²SCAN is typically 20 to 40% too narrow, by our tests, and can be under half the real one."]}, "run_times": {"this_property": ["Our DFT code, r²SCAN single point, 2 runs (20 atoms): 9 s (54 k-points) and 15 s (200 k-points) on 4 vCPUs (AMD EPYC).", "Our DFT code, HSE06 single point with band energies (20 atoms, 90 k-points, bands at 4 k-points): 3.4 min on 16 vCPUs (AMD EPYC).", "Our DFT code, r²SCAN single point with band energies (20 atoms, 96 k-points, bands at 4 k-points): 21 s on 4 vCPUs (AMD EPYC).", "Our DFT code, r²SCAN DFPT Γ-point phonons, permittivity and Born charges with their ground state (20 atoms, 120 k-points, further k-points of its own for the field's response): 3.2 min on 16 vCPUs (AMD EPYC).", "pydefect, finite-size charge corrections, 41 runs: 2 to 4 s each on 4 vCPUs, summing to 1.8 min.", "Its runs, timed or not, include those on the perfect crystal, and the semilocal search for the defect's structures."]}}